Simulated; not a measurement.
{"film": "amorphous In–Ga–Zn oxide (In:Ga:Zn = 3:2:1)", "defect": "an oxygen vacancy", "method": "Plane-wave PAW DFT in VASP 6.6.1, with the potentials In_d, Ga_d_GW, Zn, O and H, at 450 eV, in a periodic amorphous cell of about 72 metal atoms, made self-consistent at the one k-point (¼, ¼, ¼). Each run begins with a rough one in PBEsol, which in a charged cell gives a BRMIX warning, as it starts from neutral atoms. Every run is a single point at a structure that r²SCAN relaxed in our DFT code, in a cell that a learned potential had quenched. A defect's structure is a minimum from a search about one site. It needn't be the lowest there, nor its charge the stable one. The cell has one defect for about 100 O, and a uniform background cancels any charge. Its O are matched to the perfect film's by the least movement, which also names any vacant site, and a distance from the defect is from the nearest of that site and its H. r²SCAN and LAK are meta-GGAs, and HSE06 is a screened hybrid. A quadrupole coupling, as NMR sees it, is C_Q = eQV_zz/h, where V_zz is the largest principal value in size of the electric field gradient at the nucleus, with the atoms at rest and no spin. η is that tensor's asymmetry, from 0 to 1, and near 1 the sign of C_Q means little. Q is 2.85783 for ²H, −25.58 for ¹⁷O, 772 for ¹¹⁵In, 107 for ⁷¹Ga and 122 for ⁶⁷Zn, in mb (Pyykkö, Mol. Phys. 116, 1328, 2018), the last good to 8%. The cores are frozen, so their polarisation is left out. The atoms described are any H, any hydroxyl's O, the nearest metal to any H on metal and, where electrons are trapped, the nearby metal or pair of metals whose spheres gain most s electrons in r²SCAN. Beside an H, those must also match the metals that hold the electrons in our DFT code. If that leaves no O or no metal, the most changed one is added, which is that within 4 Å whose 1s level the defect moves most, up or down. In, Ga and Zn count as bonded to O within 2.65, 2.35 and 2.5 Å, and to H within 2.45, 2.2 and 2.25, and H to O within 1.3.", "film's_making": "The film is modelled by 8 cubic, periodic and stoichiometric cells of 174 atoms, with no surface and no hydrogen of their own. A learned potential cooled each from a melt, at 10 K/ps from 1,900 to 700 K, at no pressure. r²SCAN relaxed the cells to zero pressure, though a cube keeps a shear stress of about 1 GPa, and aged them: it put a vacancy (neutral, and +2) or a proton at each O, or a hydride beside each metal atom, relaxed, undid that and relaxed again, and kept any form that was over 0.04 eV lower with no O–O or metal–metal bond. A wider search can still find lower ones. A sputtered or ALD film isn't made so, and its structure may differ.", "known_errors": "Against PySCF's r²SCAN with all electrons in 11 small molecules, the gradients at In, Ga and Zn were on average 10 to 12% too small with the usual potentials, and 2 to 4% with semicore ones, which free the next s and p shells. With either they were about 4% too small at O, and 3% too large at H. In four cells of amorphous InGaZnO₄, semicore potentials raised In's by 10%, Ga's by 9% and Zn's by 4%. No value here is corrected for that. In five defects' cells with the usual potentials, a cutoff of 600 eV or four k-points moved an element's in r²SCAN by under 1% on average. No larger cell was tried, and no second code has repeated a film.", "lab_check": "Against seven measured couplings of Zn, Ga and O in crystalline oxides and hydroxides, r²SCAN's median miss was 20%, which misses our bar of 15%, LAK's 20% and HSE06's 18%. r²SCAN's were 20 to 26% too small at three Ga, 43% at the one Zn, and up to 17% too large at three O. With semicore potentials, which we tried afterwards, its median miss was 18%. We found none at In or H, or in a film.", "series": "Quadrupole couplings: oxygen vacancies in amorphous In–Ga–Zn oxide (In:Ga:Zn = 3:2:1)", "cell": {"name": "cell 1, site 154", "atoms_with_no_defect": "In36 Ga24 Zn12 O102", "side_Å": 13.07, "film's_density_g/cm³": 6.15}, "charge": "+2", "metals_about_the_vacant_site_in_the_perfect_film": "In3Ga", "atoms_within_4_Å_of_the_defect_or_described_below,_by_their_numbers_in_this_cell,_xyz_in_Å": "the vacant site: 0.00 0.00 0.00; O 101: 0.61 0.32 1.76; In 30: -0.64 -1.57 1.17; O 142: -1.63 0.67 -1.72; In 31: -0.43 -0.84 -2.34; In 8: 2.37 -0.18 0.90; O 166: -0.95 -2.24 -0.96; Ga 50: -1.43 2.21 -0.81; O 76: 1.39 -2.21 0.94; O 83: -2.46 -0.56 1.34; O 78: 2.62 1.07 -0.88; O 131: 1.55 -1.08 -2.71; O 130: 0.00 3.27 -0.56; O 163: -2.04 2.49 0.99; Ga 55: 3.12 -0.34 -1.96; In 2: -2.49 1.06 2.65; Zn 61: 0.92 0.96 3.58; O 132: 3.60 -1.42 -0.46", "about_this_form": ["A wider search in r²SCAN has since found a lower form at this site and charge."], "nuclei": [{"nucleus": "¹⁷O of atom 101", "is": "the most changed O within 4 Å", "neighbours_(and_how_many_O_each_metal_has)": "Zn at 1.95 Å (5 O), In at 2.02 Å (5 O), In at 2.34 Å (6 O)", "from_the_defect_Å": 1.89, "in_the_perfect_film": "Ga at 1.84 Å (4 O), Zn at 1.89 Å (5 O), In at 2.00 Å (5 O)", "moved_from_there_Å": 1.68, "in_the_perfect_film_in_r²SCAN": {"C_Q_MHz": 5.44, "η": 0.22}, "C_Q_MHz": {"r²SCAN": 5.48, "LAK": 5.08, "HSE06": 5.7}, "η": {"r²SCAN": 0.2, "LAK": 0.23, "HSE06": 0.21}}, {"nucleus": "¹¹⁵In of atom 8", "is": "the most changed metal within 4 Å", "neighbours": "O at 2.02, 2.16, 2.19, 2.21 and 2.25 Å; nearest metal Ga at 2.96 Å", "from_the_defect_Å": 2.54, "in_the_perfect_film": "O at 2.00, 2.09, 2.15, 2.17 and 2.20 Å; nearest metal Ga at 2.82 Å", "moved_from_there_Å": 0.5, "in_the_perfect_film_in_r²SCAN": {"C_Q_MHz": -150, "η": 0.36}, "C_Q_MHz": {"r²SCAN": -330, "LAK": -325, "HSE06": -352}, "η": {"r²SCAN": 0.3, "LAK": 0.31, "HSE06": 0.3}}], "other_atoms_within_4_Å": {"columns": "the atom (and its neighbours), its distance from the defect in Å, C_Q in MHz in the perfect film in r²SCAN, the same here in r²SCAN, LAK and HSE06, and η here in r²SCAN", "rows": ["In 30 (6 O) 2.06 166 -238 -237 -251 0.40", "O 142 (In2Ga) 2.47 5.25 5.84 5.45 6.08 0.36", "In 31 (4 O, was 5 O) 2.53 189 228 224 239 0.61", "O 166 (In2Ga) 2.61 4.85 5.91 5.52 6.18 0.34", "Ga 50 (4 O) 2.76 -19.0 -26.1 -26.2 -27.3 0.84", "O 76 (In3Zn) 2.77 3.04 2.70 2.46 2.85 0.29", "O 83 (In3) 2.86 5.33 5.94 5.49 6.24 0.08", "O 78 (In3Ga) 2.96 3.21 2.64 2.44 2.75 0.46", "O 131 (In2Ga) 3.30 6.03 6.14 5.70 6.41 0.47", "O 130 (In2Ga) 3.32 5.09 5.44 4.99 5.70 0.62", "O 163 (In3Ga) 3.37 1.68 1.72 1.61 1.77 0.85", "Ga 55 (4 O) 3.70 -22.6 -19.5 -19.5 -20.3 0.14", "In 2 (6 O) 3.79 141 235 233 248 0.70", "Zn 61 (5 O) 3.82 -24.6 -19.3 -19.6 -20.2 0.84", "O 132 (In2GaZn) 3.90 -2.56 -2.74 -2.69 -2.79 0.35"]}, "run_times": ["r²SCAN ground state, with core levels and field gradients, in VASP, 2 runs (173 to 174 atoms): 734 to 916 s each on 16 vCPUs (AMD EPYC, Intel Xeon).", "LAK ground state, with core levels and field gradients, in VASP (173 atoms): 624 s on 16 vCPUs (AMD EPYC).", "HSE06 ground state, with core levels and field gradients, in VASP (173 atoms): 2,600 s on 16 vCPUs (Intel Xeon)."]}